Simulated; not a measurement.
{"formula": "Cu2PdGe", "space_group": "I-4m2", "property": "optical response and colour of a metal", "method": {"name": "r²SCAN", "program": "dft", "known_error": "In our tests on 21 metals, its reflectance near 633 nm missed the measured one by 4 percentage points in the median, but by 19 to 28 in copper, TiN and AuAl₂, and in an earlier test by 38 in VN."}, "notes": ["The spectrum is that of independent particles, without local fields or spin–orbit coupling. The free electrons' damping isn't calculated, but taken as 0.1 eV. The transitions between bands are smeared by 0.1 eV, and their lifetimes, which would smooth peaks and dips, are left out.", "A reflectance is a flat surface's at normal incidence, and the colour is that of its mirror reflection in daylight. They and ε are means over polarisations. The film is free-standing and has that mean ε, and the sunlight is AM1.5G. The sphere is far smaller than the wavelength, and a value for a range is a mean over photon energy.", "r²SCAN puts the filled d bands of Cu too high, so any transitions from them begin too low, in a true metal by some tenths of an eV.", "The lowest plasmon is taken as the first energy at which ε₁ rises through zero with an ε₂ under 2, or under 5 if that zero is sharp. The strongest peak of energy loss can lie far higher. Over 8 eV ε₁ often grazes zero, so the plasmon can be many eV wide, and another zero could have counted. Its energy hasn't been tested against measurement."], "values": {"unscreened_plasma_energy_of_free_electrons_eV": 6.81, "least_unscreened_plasma_energy_over_polarisations_eV": 6.66, "polarisation_of_plasmon_and_onset": "none, as they are those of the mean ε", "lowest_plasmon_eV": 16.48, "interband_onset_eV": null, "reflectance_percent": {"450 nm": 53, "550 nm": 55, "633 nm": 59, "650 nm": 60}, "permittivity_at_633_nm": {"ε1": -6.5, "ε2": 15}, "interband_ε2": {"0.5 eV": 55, "0.75 eV": 47, "1 eV": 23, "1.25 eV": 16, "1.5 eV": 15, "2 eV": 14, "3 eV": 9.7, "5 eV": 8.1}, "plasmonic_quality_−ε1/ε2_at_633_nm": 0.45, "colour_CIELAB": {"L*": 79, "a*": 3, "b*": 3, "C*": 4}, "sunlight_absorbed_by_an_opaque_piece_percent": 33, "daylight_through_a_10_nm_film_percent": 31, "width_of_hyperbolic_range_eV": 0.0, "absorption_of_a_small_sphere_in_water_um2_per_um3": {"400 to 700 nm": 21, "700 to 1350 nm": 5.0}, "mean_interband_ε2_from_800_to_2500_nm": 30}, "structure": {"cell": {"a": 3.749, "c": 7.505}, "sites": [["Cu", "2a", 0, 0, 0], ["Cu", "2c", 0, 0.5, 0.25], ["Pd", "2b", 0, 0, 0.5], ["Ge", "2d", 0, 0.5, 0.75]], "relaxed_in": "r²SCAN", "starting_structure": "a calculated one from the Alexandria database"}, "ground_state": {"method": "r²SCAN", "program": "dft", "energy_above_hull_meV_per_atom": 77, "magnetic_order": "none"}, "notes_on_the_results": {"notes": ["The free electrons' plasma energy is 6.81 eV (6.7 across c and 7.1 along c). The mean ε₁ first rises through zero at 3.82 eV, but with an ε₂ of 7.7 that is too damped to count as a plasmon. The lowest zero that is sharp, or has little loss, is the plasmon at 16.48 eV.", "Up to 8 eV, the mean ε₂ of the transitions between bands has a local peak of 55 at 0.6 eV. It is already over 1 at 0.3 eV, the lowest energy that is looked at, so no onset is given. A clear window, in which it stays under 1 just above the plasmon, is looked for only where the plasmon lies under 5 eV.", "The absorption of a small sphere of it in water has no strong, clear peak between 0.5 and 5 eV, but rises to 53 μm² per μm³ by 5 eV. The sphere's plasmon needs ε₁ near −3.5 and a small ε₂.", "From 3.69 eV to 4.64 eV, ε₁ is negative for one polarisation and positive for another, and that is the widest of several such stretches. But to count as hyperbolic it has to be larger in size than ε₂ in both, and no such range is 0.05 eV wide. Within that stretch it comes nearest at 3.98 eV, where ε is 1.1 + 7.3i across c and −1.2 + 8.2i along c.", "The remaining notes are on the crystal's structure and ground state.", "The crystal's relaxation began in space group Imm2 with 4 atoms in the primitive cell, and ended within 0.03 Å of the higher symmetry of space group I-4m2."]}, "run_times": {"this_property": ["r²SCAN single point with independent-particle optics (4 atoms, 1,024 k-points, 59 bands, k·p interpolation between the k-points): 64 s on 4 vCPUs (AMD EPYC)."]}}